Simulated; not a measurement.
{"reaction": "GaEt3(NH2Me) → GaEt3 + MeNH2", "what": "Loss of NH2Me from triethyl(methylamine)gallium as a neutral molecule, in the gas", "ligands": {"Et": "ethyl", "NH2Me": "methylamine"}, "about": "Each species is calculated as one uncharged molecule in vacuum, in its lowest form found, whatever its form in a real solid, liquid or vapour. Molecules are chosen to fill series, and some have never been made.", "series": ["Loss of L from GaEt3L as a neutral molecule, in the gas", "Loss of NH2Me from Ga(NH2Me)Z3 as a neutral molecule, in the gas"], "method": {"program": "The DFT code, in Gaussian basis sets, with all electrons and scalar relativity (X2C).", "structures": "Shapes, conformers and spins were searched with the learned potential OrbMol-v2. The lowest few of each spin were then relaxed in PBE0-D3(BJ), which also gave the harmonic vibrations. That used x2c-TZVPPall on C and H, and the energies' basis on other atoms.", "energies": "Single points on those structures, each with a search for lower electronic states, in x2c-TZVPPall (quadruple zeta from K on) with added diffuse functions, and with no counterpoise correction. Open shells are unrestricted, and so is a singlet where that lowers it. Each species has the spin that is lowest in ωB97M-V, which is the main method. ωB97M(2) is a double hybrid.", "CCSD(T)": "On restricted Hartree–Fock orbitals, in x2c-TZVPPall, plus MP2's change on going to x2c-QZVPPall with added diffuse functions. Hf to Hg instead have cc-pwCVTZ-PP and cc-pwCVQZ-PP, with core potentials. The valence is correlated, with any shells just under it, and the rest is frozen. It isn't extrapolated to a complete basis.", "thermal_terms": "An ideal gas at 1 bar, of rigid rotors with PBE0-D3(BJ)'s unscaled harmonic vibrations. The entropy of modes under about 100 cm⁻¹ is damped by Grimme's formula. Only one conformer counts, so entropies and free energies of floppy molecules are rough. All the methods share these terms, and the spin–orbit shift.", "charges_and_bond_orders": "Intrinsic charges and spin populations come from the DFT code's own form of intrinsic atomic orbitals, and bond orders are Wiberg–Mayer indices in similar orbitals.", "spin_orbit_coupling": "Only degenerate radicals' first-order lowering is counted, from their PBE0 orbitals, or for a free atom from the DFT code's built-in PBE atom."}, "check_against_measurements": "On 25 measured binding enthalpies of neutral ligands (mostly CO on transition metals, and amines and ethers on group 13), ωB97M-V is off by a mean of 13 kJ/mol (12%), and misses the marks that were set beforehand. Its changes between like molecules are 52% off, and 23 of the 27 clear ones have the right sign. The other methods' mean errors are PBE0-D3(BJ) 14% (a miss), r²SCAN-D4 17% (a miss), ωB97M(2) 27% (a miss), CCSD(T) 9.9% on 18. CCSD(T)'s leaves out 2 cases with a free Cu atom or opposed spins, withheld by a rule made after this check showed that such values can be far off.", "check_of_the_search": "Of 139 random reactions that were searched again, with 2.5 times the effort and other random starts, 0 of 263 species and 2 of 32 saddles came out over 4 kJ/mol lower. The largest fall in a barrier was 41 kJ/mol (13%). The reaction enthalpies moved by a mean of 0.1 kJ/mol (0.04%). That leaves out 1 whose repeat hadn't ended.", "products_less_reactants": {"enthalpy_at_298_K_kJ_per_mol": {"ωB97M-V": 80.3, "PBE0-D3(BJ)": 79.0, "r²SCAN-D4": 81.9, "ωB97M(2)": 82.7, "CCSD(T)": 84.4}, "agreement": "The 5 values agree on its sign. They span 5 kJ/mol, or 7% of ωB97M-V's.", "its_parts_kJ_per_mol": {"ωB97M-V electronic energy": 88.6, "spin–orbit shift": 0.0, "PBE0-D3(BJ) zero-point energy": -9.9, "heating to 298 K": 1.6}, "PBE0-D3(BJ)_entropy_at_298_K_J_per_mol_K": 164, "ωB97M-V_Gibbs_energy_at_1_bar_kJ_per_mol": {"298 K": 31, "500 K": -2, "700 K": -35}, "D3(BJ)_dispersion's_part_of_PBE0's_value_kJ_per_mol": 18.2}, "the_broken_bond_in_PBE0-D3(BJ)": {"ligand": "NH2Me", "distances_Å": {"Ga–N": 2.164}, "bond_order": 0.41, "relaxed_force_constant_N_per_m": 76, "ligand's_intrinsic_charge_e": 0.25, "ligand's_Bader_charge_e": 0.1, "electronic_energy_to_part_the_unrelaxed_fragments_kJ_per_mol": 108, "their_relaxation_afterwards_kJ_per_mol": {"the rest": -20, "the ligand": -1}}, "ceilings_on_the_rate": {"method": "A rough ceiling, as no path was searched: the equilibrium constant, times the rate at which the two products would rejoin if every collision of hard spheres 5 Å across did so, and at most kT/h. A barrier to rejoining, a change of spin or the need to line up makes the real rate lower, perhaps by powers of ten. It's the forward rate alone, in the high-pressure limit, so a small molecule at a reactor's pressure can be far slower, and a surface far faster. The rates aren't checked against measurements, and an error of 10 kJ/mol changes one 8-fold at 300 °C. The methods share their entropies, whose error can be tenfold too, and isn't in the spread.", "200 °C": {"log10_of_the_rate_per_s": {"ωB97M-V": 9.6, "PBE0-D3(BJ)": 9.8, "r²SCAN-D4": 9.5, "ωB97M(2)": 9.4, "CCSD(T)": 9.2}, "spread_across_methods_in_powers_of_ten": 0.6, "in_ωB97M-V": {"set_by": "the products' parting", "ΔH_kJ_per_mol": 78, "log10_of_the_prefactor_of_exp(−ΔH/RT)_per_s": 18.3}}, "300 °C": {"log10_of_the_rate_per_s": {"ωB97M-V": 11.1, "PBE0-D3(BJ)": 11.3, "r²SCAN-D4": 11.0, "ωB97M(2)": 10.9, "CCSD(T)": 10.8}, "spread_across_methods_in_powers_of_ten": 0.5, "in_ωB97M-V": {"set_by": "the products' parting", "ΔH_kJ_per_mol": 77, "log10_of_the_prefactor_of_exp(−ΔH/RT)_per_s": 18.2}}, "400 °C": {"log10_of_the_rate_per_s": {"ωB97M-V": 12.2, "PBE0-D3(BJ)": 12.3, "r²SCAN-D4": 12.1, "ωB97M(2)": 12.0, "CCSD(T)": 11.9}, "spread_across_methods_in_powers_of_ten": 0.4, "in_ωB97M-V": {"set_by": "the products' parting", "ΔH_kJ_per_mol": 76, "log10_of_the_prefactor_of_exp(−ΔH/RT)_per_s": 18.1}}}, "species": [{"species": "GaEt3(NH2Me)", "name": "triethyl(methylamine)gallium", "formula": "C7H20GaN", "spin": "singlet", "starts_relaxed": {"by the learned potential": 48, "by DFT, until clearly higher": 3}, "in_PBE0-D3(BJ)": {"bonds_to_the_centre": [{"ligand": "Et", "count": 3, "distances_Å": {"Ga–C": 1.993}, "bond_order": 0.83, "relaxed_force_constant_N_per_m": 204, "ligand's_intrinsic_charge_e": -0.34}, {"ligand": "NH2Me", "count": 1, "distances_Å": {"Ga–N": 2.164}, "bond_order": 0.41, "relaxed_force_constant_N_per_m": 76, "ligand's_intrinsic_charge_e": 0.25}], "angles_degrees": {"C–Ga–C": [116, 117, 120], "C–Ga–N": [98, 99]}, "centre's_charge_e": {"intrinsic": 0.77, "Bader": 1.34}, "dipole_moment_D": 4.05, "highest_filled_level_eV": -6.19, "orbital_gap_eV": 5.63, "zero_point_energy_kJ_per_mol": 686.1, "entropy_at_298_K_J_per_mol_K": 518, "strongest_harmonic_infrared_bands_[cm⁻¹,km/mol]": [[997, 126], [3012, 181], [3054, 126], [3073, 141], [3092, 153]], "atoms_Å": "Ga 0.000 0.000 0.000; C -0.546 1.929 2.182; C 0.332 0.735 1.823; H -1.608 1.697 2.065; H -0.404 2.270 3.213; H -0.341 2.797 1.544; H 0.152 -0.077 2.536; H 1.390 0.992 1.942; C -2.339 -1.759 0.226; C -1.889 -0.463 -0.445; H -3.374 -2.024 -0.011; H -1.715 -2.604 -0.079; H -2.268 -1.691 1.315; H -2.003 -0.555 -1.531; H -2.553 0.355 -0.142; C 1.273 -1.148 -2.416; C 1.415 -1.078 -0.900; H 2.013 -1.803 -2.887; H 0.286 -1.516 -2.710; H 1.394 -0.165 -2.886; H 2.408 -0.704 -0.629; H 1.366 -2.090 -0.483; C 1.471 2.468 -1.061; N 0.159 1.826 -1.151; H 2.229 1.769 -1.413; H 1.682 2.691 -0.016; H 1.536 3.389 -1.643; H -0.570 2.447 -0.823; H -0.064 1.593 -2.111"}}, {"species": "GaEt3", "name": "triethylgallium (TEGa)", "formula": "C6H15Ga", "spin": "singlet", "starts_relaxed": {"by the learned potential": 32, "by DFT, until clearly higher": 3}, "in_PBE0-D3(BJ)": {"bonds_to_the_centre": [{"ligand": "Et", "count": 3, "distances_Å": {"Ga–C": 1.974}, "bond_order": 0.86, "relaxed_force_constant_N_per_m": 217, "ligand's_intrinsic_charge_e": -0.29}], "angles_degrees": {"C–Ga–C": [120]}, "centre's_charge_e": {"intrinsic": 0.88, "Bader": 1.28}, "dipole_moment_D": 0.02, "highest_filled_level_eV": -6.82, "orbital_gap_eV": 6.27, "zero_point_energy_kJ_per_mol": 507.6, "entropy_at_298_K_J_per_mol_K": 442, "strongest_harmonic_infrared_bands_[cm⁻¹,km/mol]": [[552, 59], [561, 51], [3028, 222], [3091, 105], [3107, 108]], "atoms_Å": "Ga 0.000 0.000 0.000; C 2.707 -1.187 0.289; C 1.537 -1.037 -0.676; H 3.120 -0.216 0.574; H 2.404 -1.682 1.215; H 3.526 -1.773 -0.138; H 1.160 -2.021 -0.981; H 1.864 -0.566 -1.610; C -1.190 1.542 2.240; C 0.019 0.703 1.844; H -1.132 1.892 3.275; H -2.121 0.979 2.142; H -1.291 2.427 1.607; H 0.126 -0.157 2.516; H 0.945 1.273 1.975; C -1.428 -0.180 -2.598; C -1.562 0.319 -1.164; H -1.241 -1.256 -2.635; H -2.328 0.012 -3.190; H -0.595 0.302 -3.115; H -2.427 -0.145 -0.675; H -1.778 1.393 -1.146"}}, {"species": "MeNH2", "name": "methylamine", "formula": "CH5N", "smiles": "CN", "spin": "singlet"}], "run_times": ["search over shapes, conformers and spins, with the learned potential OrbMol-v2, 3 runs (7 to 29 atoms): 12 to 255 s each on 4 vCPUs (AMD EPYC, Intel Xeon).", "PBE0-D3(BJ) relaxations and vibrations, in the DFT code (29 atoms): 243 s on 16 vCPUs (AMD EPYC).", "single points in four functionals, with PBE0's charges and bond orders, in the DFT code (29 atoms): 123 s on 16 vCPUs (AMD EPYC).", "PBE0-D3(BJ) relaxations and vibrations, in the DFT code (22 atoms): 119 s on 8 vCPUs (AMD EPYC).", "single points in four functionals, with PBE0's charges and bond orders, in the DFT code (22 atoms): 74 s on 8 vCPUs (AMD EPYC).", "PBE0-D3(BJ) relaxations and vibrations, in the DFT code (7 atoms): 18 s on 4 vCPUs (AMD EPYC).", "single points in four functionals, with PBE0's charges and bond orders, in the DFT code (7 atoms): 11 s on 4 vCPUs (AMD EPYC).", "CCSD(T) in a triple-zeta basis, and MP2 in a quadruple-zeta one, in the DFT code (29 atoms): 37 s on one H100.", "CCSD(T) in a triple-zeta basis, and MP2 in a quadruple-zeta one, in the DFT code (22 atoms): 157 s on 32 vCPUs (AMD EPYC).", "CCSD(T) in a triple-zeta basis, and MP2 in a quadruple-zeta one, in the DFT code (7 atoms): 5 s on 4 vCPUs (AMD EPYC).", "PBE0-D3(BJ) single points of the two unrelaxed fragments, in the DFT code (22 atoms): 10 s on 8 vCPUs (AMD EPYC)."]}